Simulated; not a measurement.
{"molecule": "SnCl2(OMe)", "what": "The cross section and rate for the ionisation of dichloro(methoxo)tin by electrons, with its polarisability, in the gas", "formula": "CH3Cl2OSn", "ligands": {"OMe": "methoxo"}, "about": "Each species is calculated as one molecule in vacuum, in its lowest form found. Molecules are chosen to fill series, and some have never been made.", "series": ["The ions of MCl2(OMe), in the gas", "The ions of Sn(OMe)X2, in the gas", "The ions of SnCl2X, in the gas", "The ions of SnClₙ(OMe), in the gas", "The ions of SnCl₃₋ₙ(OMe)ₙ, in the gas"], "method": {"structure": "The lowest form found of the neutral, a doublet, from starts that the learned potential OrbMol-v2 proposed. It was relaxed in ωB97X-D3(BJ), in PySCF.", "cross_section": "The binary-encounter-Bethe (BEB) model of Kim and Rudd (Phys. Rev. A 50, 3954), a formula with no fitted constant, on the binding and kinetic energies of Hartree–Fock orbitals from PySCF 2.15.1. Those are in def2-TZVP. The level with the largest share (92%) of the orbital that ωB97X-D3(BJ)'s ion lacks is moved to ωB97M-V's vertical ionisation energy, as is any that lies above that, and the others keep Hartree–Fock's energies, which are often too deep. The rates depend strongly on those levels, so they're rougher than the peak. It's the total over all the ions that a collision gives, but leaves out excitation followed by autoionisation. Orbitals of like energies are listed together. Atoms beyond Ne have that basis uncontracted, and SBKJC core potentials, after Huo and Kim (Chem. Phys. Lett. 319, 576). Ionisation from those cores is left out.", "on_G₀W₀'s_levels": "The same sum, on ωB97X-D3(BJ)'s orbitals in that basis, with their binding energies from PySCF's G₀W₀ (density-fitted, by analytic continuation), and with no level moved. Each estimates a band of the photoelectron spectrum, without spin–orbit coupling, though beyond about 20 eV a real band often breaks up into satellites. Levels that DFT puts deeper than 40 eV only keep DFT's energies, and are marked so. A level's make-up is Löwdin's, in the free atoms' orbitals. Each spin has levels of its own, which only roughly stand for the ion's multiplets.", "dipole_and_polarisability": "ωB97M-V without its VV10 term, in PySCF, with all electrons in x2c-TZVPPall and diffuse functions. The polarisability is the electronic part alone, from the dipole in small static fields."}, "checks_against_measurements": ["On 13 measured peak cross sections of main-group molecules (etchants, CO2 and halides of Si, Ga, Ge and Sn), BEB on Hartree–Fock's levels is off by a mean of 1.54 Å² (20.6%), and it misses the limits that were set beforehand (20% in values, 50% in their differences, and 85% of those with the right sign). Its mean signed error is -9.8%, and its largest is 3.71 Å². Its differences between related molecules are 38% off, and 10 of the 11 that are clearly not zero have the right sign. On those 13, BEB on G₀W₀'s levels is off by 22.7%, and misses the limits too. On 7 more (alcohols, oxides of nitrogen and C2H2), which are too few to judge, the two are off by 12.5% and 20.6%, or 16.1% and 19.5% with a rough value for SiMe4.", "The rates, and the cross sections away from the peak, aren't checked.", "On 240 measured photoelectron bands up to 20 eV, of 50 small closed-shell molecules with no metal (matched in order), G₀W₀ is off by a mean of 0.24 eV (1.6%) and at most 1.0 eV, which passes the limit of 3% that was set beforehand. On 58 measured first bands of closed shells, many with heavy atoms, G₀W₀ is off by a mean of 0.15 eV (1.3%) and at most 0.5 eV, which passes the limit of 3% that was set beforehand. Radicals' aren't checked.", "On 16 measured polarisabilities (of hydrides, halides, three metallocenes and OsO4), ωB97M-V is off by a mean of 0.31 Å³ (3.6%), which passes the limit of 6% that was set beforehand, as do its trends. It had no case like this one, so this counts as unchecked."], "vertical_ionisation_energy_eV": {"ωB97M-V": 9.27, "PBE0-D3(BJ)": 9.16, "r²SCAN-D4": 9.08, "B2GP-PLYP-D3(BJ)": 9.14, "CCSD(T)": 9.14}, "Hartree–Fock_orbitals_[binding_eV,kinetic_eV,electrons]": [[10.3, 23.4, 1, "moved to the ionisation energy"], [12.1, 44.8, 1], [12.4, 43.2, 2], [12.6, 26.2, 3], [12.9, 24.8, 2], [13.0, 30.1, 1], [13.1, 23.4, 1], [13.2, 35.9, 1], [13.6, 23.4, 2], [14.4, 22.7, 1], [15.6, 30.2, 1], [16.2, 37.6, 1], [16.6, 36.7, 1], [17.0, 32.8, 2], [17.3, 35.1, 1], [18.2, 31.0, 1], [19.0, 29.6, 1], [25.1, 41.4, 2], [29.3, 14.3, 3], [29.9, 13.9, 1], [36.2, 69.1, 2], [307.0, 436.0, 2], [559.6, 794.5, 2]], "BEB_cross_section_Å²": {"10 eV": 0.069, "12 eV": 0.263, "15 eV": 1.58, "20 eV": 4.69, "30 eV": 9.11, "50 eV": 12.8, "70 eV": 13.5, "100 eV": 13.1, "200 eV": 10.3, "500 eV": 6.0, "1000 eV": 3.62}, "its_peak": {"eV": 73, "Å²": 13.5}, "BEB_rate_coefficient_for_Maxwellian_electrons_m³_per_s": {"kT = 2 eV": {"value": 2.4e-16, "with_the_methods'_highest_and_lowest_ionisation_energies": [2.4e-16, 2.6e-16]}, "kT = 3 eV": {"value": 2.2e-15, "with_the_methods'_highest_and_lowest_ionisation_energies": [2.2e-15, 2.3e-15]}, "kT = 5 eV": {"value": 1.6e-14, "with_the_methods'_highest_and_lowest_ionisation_energies": [1.6e-14, 1.6e-14]}, "kT = 10 eV": {"value": 9e-14, "with_the_methods'_highest_and_lowest_ionisation_energies": [9e-14, 9.1e-14]}}, "on_G₀W₀'s_levels": {"G₀W₀_levels_[binding_eV,kinetic_eV,electrons,make-up]": [[9.5, 27.7, 1, "30% Cl 3p, 26% Sn 5s"], [10.9, 51.0, 1, "66% O 2p"], [11.2, 49.7, 2, "60% O 2p"], [11.8, 24.3, 3, "97% Cl 3p"], [11.8, 40.4, 1, "42% Cl 3p, 37% O 2p"], [12.1, 24.5, 2, "90% Cl 3p"], [12.3, 26.7, 1, "79% Cl 3p"], [12.4, 21.9, 1, "83% Cl 3p"], [12.7, 21.7, 1, "73% Cl 3p"], [13.0, 22.6, 1, "80% Cl 3p"], [13.5, 23.2, 1, "82% Cl 3p"], [14.6, 35.7, 1, "35% Cl 3p, 29% O 2p"], [15.0, 41.1, 1, "39% O 2p, 22% Cl 3p"], [15.6, 31.4, 3, "43% C 2p, 21% H 1s"], [15.8, 32.7, 1, "46% C 2p, 24% O 2p"], [17.0, 29.6, 1, "28% O 2p, 22% Sn 5s"], [17.3, 27.5, 1, "29% Sn 5s, 25% O 2p"], [22.4, 43.0, 2, "37% C 2s, 31% H 1s"], [24.8, 14.4, 3, "88% Cl 3s"], [25.2, 14.0, 1, "85% Cl 3s"], [30.7, 69.1, 2, "66% O 2s"], [281.0, 435.6, 2, "99% C 1s", "DFT's"], [523.3, 793.9, 2, "100% O 1s", "DFT's"]], "BEB_cross_section_Å²": {"10 eV": 0.0393, "12 eV": 0.338, "15 eV": 2.28, "20 eV": 5.95, "30 eV": 10.9, "50 eV": 14.7, "70 eV": 15.4, "100 eV": 14.8, "200 eV": 11.5, "500 eV": 6.62, "1000 eV": 3.98}, "its_peak": {"eV": 70, "Å²": 15.4}, "BEB_rate_coefficient_for_Maxwellian_electrons_m³_per_s": {"kT = 2 eV": 3.3e-16, "kT = 3 eV": 3e-15, "kT = 5 eV": 2.1e-14, "kT = 10 eV": 1.1e-13}, "agreement": "Its first level, at 9.51 eV, is 3% above ωB97M-V's vertical ionisation energy. Its peak is 14% above that on Hartree–Fock's levels, and its rate at kT = 3 eV is 33% above theirs."}, "in_ωB97M-V": {"dipole_moment_D": 2.65, "mean_polarisability_Å³": 13.2}, "atoms_in_ωB97X-D3(BJ)_Å": "Sn 0.000 0.000 0.000; Cl -0.112 2.042 1.123; Cl -1.920 -0.243 -1.275; C 0.547 -1.272 2.609; O -0.156 -1.378 1.378; H 0.516 -0.255 3.015; H 0.059 -1.945 3.318; H 1.591 -1.582 2.498", "run_times": ["ωB97X-D3(BJ) relaxations of a neutral species, with its vibrations, and its single points in four functionals and with spin–orbit coupling, and its ions at that structure, its Hartree–Fock orbitals and its dipole in small fields, in PySCF (8 atoms): 597 s on 8 vCPUs (AMD EPYC).", "ωB97X-D3(BJ) single points of a neutral and its cation, with the neutral's Hartree–Fock orbitals and G0W0 levels, in PySCF (8 atoms): 113 s on 4 vCPUs (Intel Xeon)."]}